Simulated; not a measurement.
{"formula": "Ba2PdAs3", "space_group": "Fmmm", "property": "relaxed structure and formation energy", "method": {"name": "r²SCAN+rVV10", "program": "dft"}, "notes": ["A learned potential took the relaxation's first steps, and DFT finished it. No distortion of lower symmetry was looked for, except any that an order of spins or orbitals brings, so the crystal may be unstable against one.", "The hull is built from a list of measured and predicted phases of these elements, in the same method. Most of those were relaxed by a learned potential and then loosely by DFT, which in a few left the potential's cell as it was.", "In our tests the cohesive energies of 22 transition metals missed by 0.4 eV per atom on average, and a compound carries its elements' errors in proportion.", "The states at the Fermi level are averaged over about 0.1 eV.", "A label such as Ba1 counts that element's sites, in the structure's order.", "The formation energy is relative to bcc Ba, fcc Pd (ferromagnetic in r²SCAN+rVV10, unlike the real metal; the moments lower that metal by about 10 meV per Pd atom) and grey As."], "values": {"formation_energy_eV_per_atom": -1.006, "energy_above_hull_meV_per_atom": 67, "cohesive_energy_eV_per_atom": 4.02, "band_gap_eV": 0.0, "states_at_fermi_level_per_eV_per_atom": 0.45, "unenhanced_sommerfeld_coefficient_mJ_per_K2_per_mol_of_atoms": 1.06, "density_g_per_cm3": 6.22, "volume_Å3_per_atom": 26.95, "magnetic_order": "none", "dimensions_of_bonding": 3, "is_polar": false, "nearest_neighbours_Å": {"As–As": 2.44, "Pd–As": 2.44, "Ba–As": 3.25}, "neighbours": {"Ba1": "8 As (4 at 3.42 and 4 at 3.56 Å) and 4 Pd at 3.49 Å", "Ba2": "10 As (2 at 3.25, 4 at 3.46 and 4 at 3.61 Å) and 2 Pd at 3.57 Å", "Pd": "3 As (1 at 2.44 and 2 at 2.50 Å) [PdAs₃ trigonal plane]", "As1": "1 Pd at 2.44 Å, 2 As at 2.82 Å and 6 Ba (2 at 3.25 and 4 at 3.56 Å)", "As2": "2 As at 2.44 and 2.82 Å, 1 Pd at 2.50 Å and 6 Ba (2 at 3.42, 2 at 3.46 and 2 at 3.61 Å)"}, "lowest_mixture_of_other_formulas": [{"formula": "Ba3Pd2As4", "space_group": "C2/m", "share_of_atoms": 0.375, "formation_energy_eV_per_atom": -1.08, "structure_is_from": "Alexandria"}, {"formula": "BaPdAs2", "space_group": "Cmcm", "share_of_atoms": 0.333, "formation_energy_eV_per_atom": -0.943, "structure_is_from": "the Materials Project"}, {"formula": "Ba3As4", "space_group": "Fdd2", "share_of_atoms": 0.292, "formation_energy_eV_per_atom": -1.213, "structure_is_by_analogy": true}], "energy_above_that_mixture_meV_per_atom": 67}, "structure": {"cell": {"a": 9.338, "b": 9.361, "c": 14.8}, "sites": [["Ba", "8f", 0.25, 0.25, 0.25], ["Ba", "8h", 0, 0.2368, 0], ["Pd", "8i", 0, 0, 0.3256], ["As", "8i", 0, 0, 0.1604], ["As", "16n", 0.2243, 0, 0.4175]], "relaxed_in": "r²SCAN+rVV10", "before_relaxation": {"source": "a calculated one from the Alexandria database", "space_group": "Fmmm", "cell": {"a": 9.463, "b": 9.494, "c": 15.022}, "sites": [["Ba", "8f", 0.25, 0.25, 0.25], ["Ba", "8h", 0, 0.2366, 0], ["Pd", "8i", 0, 0, 0.3259], ["As", "8i", 0, 0, 0.1608], ["As", "16n", 0.2243, 0, 0.4173]]}}, "notes_on_the_results": {"notes": ["Through its 8 As, Ba1 shares faces with 6 Ba, edges with 6 Ba and 4 Pd, and corners with 8 Ba. Through its 10 As, Ba2 shares faces with 8 Ba, edges with 8 Ba and 2 Pd, and corners with 4 Ba and 6 Pd. Through its 3 As, Pd shares edges with 6 Ba, and corners with 6 Ba.", "Another structure of this formula, one built by analogy with a form of Ba₂PdP₃, in space group P2_1/c, lies 52 meV per atom below the crystal. That structure has a formation energy of −1.058 eV per atom and 27.3 Å³ per atom, and is listed with 24 atoms in its primitive cell. On its own mesh of k-points, that structure's gap is zero in r²SCAN+rVV10.", "No moments survive from a start with parallel spins."], "on_the_method": {"known_error": "On compounds with a large volume per atom in our tests, it missed measured formation enthalpies by 0.06 eV per atom and volumes by 1.7% on average. Its competing phases and elements may have used any of our builds. Put on one zero, their energies agreed within 0.13 meV per atom in nine of ten, but about one magnetic run in fifty ended in another state."}}, "run_times": {"relaxation_and_ground_state": ["The learned potential PET-MAD, first guess at the structure, which DFT may not use (12 atoms): 12 s on 4 vCPUs (Intel Xeon).", "r²SCAN+rVV10 single point, 2 runs (12 atoms): 28 s (32 k-points, spin-polarised) and 34 s (128 k-points, light settings) on 4 vCPUs (Intel Xeon).", "r²SCAN+rVV10 single point, 2 runs (12 atoms): 15 s (128 k-points, spin-polarised, light settings) and 21 s (288 k-points) on 16 vCPUs (Intel Xeon).", "r²SCAN+rVV10 relaxation, 2 runs (12 atoms): 22 s (128 k-points, 7 steps) and 82 s (288 k-points, 5 steps) on 16 vCPUs (Intel Xeon).", "r²SCAN+rVV10 single point with band energies (12 atoms, 147 k-points, bands at 110 k-points): 26 s on 16 vCPUs (Intel Xeon).", "Together these used 49 vCPU-minutes."]}}